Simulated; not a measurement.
{"material": "amorphous SiO₂/largely crystalline HfO₂ with an oxide layer of 75% Rb and 25% Nb", "family": "dipole layers between amorphous silica and largely crystalline hafnia", "design": {"dopant": "Nb", "codopant": "Rb", "share": 75}, "added_cations_1e14_per_cm2": {"Nb": 1.81, "Rb": 5.44}, "method": "Learned potentials made this structure. NEP89 quenched the two films, and PET-MAD relaxed them, and then, with every mass set to 25 u, melted the middle of the stack at 5000 K, held it at 3200 K for 4.5 ps, cooled it to 1400 K in 9 ps and then to 100 K, and relaxed it. r²SCAN at 500 eV (PAW, Γ point, dipole correction) then relaxed it for up to 12 steps, towards 0.12 eV/Å. Atoms tagged 0 stayed where the potentials put them, and those tagged 2 moved as one body. The undoped stacks' and crystalline oxides' values were calculated beforehand in the DFT code, with the same PAW files. A threshold shift is the vacuum step of a blank, which is the same stack with a layer of HfO₂, less this stack's.", "check_against_measurements": "This method missed its check: for six elements, differences between mean shifts were 0.32 V off, where 0.25 was allowed and predicting no change gives 0.44. That supports a large change's direction, and not its size. The other quantities are unchecked. No measured shift was compared for Nb. No measured shift was compared for Rb.", "limits": "There is no silicon channel, gate metal or fixed charge, and the layer was put at the interface by hand. The potentials have no explicit long-range electrostatics. PET-MAD's energies favour large dipoles more than r²SCAN's do, so it probably exaggerates differences between layers. The slab's free faces can set its gap. The melt's height is fixed by an assumed volume for each oxide, which the added thickness mostly repeats.", "note": "This is one small glass. Its step scatters from glass to glass by 0.6 to 1.2 V, depending on the layer, so only the mean of many is a prediction. A state's shares are as the DFT code divides it among the atoms, and another division would give other shares.", "zero_of_the_shifts": "The blank only adds HfO₂ to HfO₂, which should shift nothing, yet its vacuum step lies 0.26 ± 0.05 V from that of the stack with no layer, for an unknown cause. So the zero of these shifts is unsure by about that much, and those from the blank were mostly more negative than the measured ones.", "threshold_shift_of_all_cells_V": {"mean": -1.664, "standard_error": 0.115, "cells": 126, "mean_from_the_stack_with_no_layer": -1.396}, "r2SCAN": {"vacuum_step_hafnia_less_silica_eV": -0.046, "slab_gap_eV": 3.051, "highest_filled_state_shares": {"O": 0.95, "Si": 0.05, "Hf": 0.0, "Rb": 0.01, "Nb": 0.0}, "lowest_empty_state_shares": {"O": 0.32, "Si": 0.0, "Hf": 0.06, "Rb": 0.0, "Nb": 0.62}, "threshold_shift_V": -1.776, "largest_force_left_eV_per_angstrom": 1.093, "dopants": {"Nb": {"effective_coordination_number": 4.83, "oxygen_bond_angstrom": 1.928, "share_of_its_oxygens_on_Si": 0.2, "share_of_its_oxygens_on_Hf": 0.8}, "Rb": {"effective_coordination_number": 5.64, "oxygen_bond_angstrom": 2.967, "share_of_its_oxygens_on_Si": 0.71, "share_of_its_oxygens_on_Hf": 0.38}}, "Si_O_Si_bridges": 44, "oxygens_on_one_Si": 8, "O_O_bonds": 0}, "structure_from_the_learned_potentials": {"cell_angstrom": [10.5, 10.5, 30.0], "elements": "O O Si O O O O O O Si Si Si Si O O Si O Si O O O Si Si O O Si O O Si O O O O Si O Si Si O O Si O O O O O O O O Si O O O Si O O O O Si Si Si Si O Si Si O O O O O Si O O Hf O O Hf O Hf Hf O O O Hf Hf O O Hf O Hf O Hf O O O Hf O Hf O O O O O Hf O O O O O O O O O O O O O O O O Hf O O Hf Hf O O O Hf O O Hf Hf O O O Hf O O Hf Hf O Hf Hf Hf O Rb Nb O Rb Rb Nb Rb O O O O Rb O O Rb", "tags": "1100100101001000111011101110101010011110011010010110010101100001001110102121212121212111222222121111122122221112111121111112112222112222122121221111111111111111", "positions_angstrom": [[8.41, 2.645, 18.885], [4.398, 8.839, 10.032], [0.344, 5.976, 6.426], [9.718, 9.804, 5.614], [2.489, 3.309, 12.335], [4.152, 6.838, 8.113], [7.251, 0.693, 5.499], [10.414, 2.782, 10.596], [0.529, 8.757, 7.733], [7.378, 0.988, 10.978], [0.458, 9.596, 9.105], [3.5, 6.407, 6.686], [1.335, 2.502, 16.927], [6.832, 5.11, 6.976], [0.654, 3.058, 8.158], [5.507, 4.121, 6.844], [7.012, 10.239, 9.987], [9.444, 7.998, 11.292], [7.702, 6.083, 9.101], [6.113, 8.684, 8.118], [2.374, 2.015, 9.964], [5.82, 3.373, 9.901], [7.02, 6.166, 10.572], [4.323, 5.068, 6.229], [0.462, 7.386, 11.578], [1.628, 8.581, 11.469], [9.102, 8.966, 12.575], [5.189, 3.599, 8.352], [0.802, 2.113, 9.509], [5.562, 2.706, 5.972], [7.032, 2.284, 10.027], [8.28, 10.356, 7.702], [4.949, 2.743, 18.782], [6.818, 10.139, 8.385], [4.544, 0.043, 5.582], [9.465, 1.127, 15.307], [3.201, 2.302, 11.356], [6.405, 1.017, 12.252], [9.658, 8.947, 9.969], [5.759, 1.071, 6.136], [3.595, 9.379, 7.733], [5.703, 7.004, 11.17], [4.561, 3.053, 10.804], [9.48, 6.137, 7.356], [10.178, 0.75, 13.856], [8.721, 3.647, 7.706], [3.735, 7.748, 5.724], [1.751, 8.993, 9.916], [0.486, 8.895, 6.099], [0.923, 9.919, 12.112], [8.314, 6.814, 11.389], [1.92, 6.02, 6.904], [4.563, 8.34, 8.537], [8.907, 0.79, 11.532], [1.916, 9.595, 5.654], [6.488, 4.657, 10.715], [0.292, 7.362, 5.53], [4.641, 8.241, 11.48], [5.016, 0.38, 12.884], [8.717, 0.44, 6.231], [3.476, 9.358, 6.105], [0.119, 4.393, 5.947], [10.071, 3.192, 6.941], [9.889, 10.43, 12.52], [9.642, 1.796, 6.229], [0.574, 0.648, 8.729], [3.054, 7.888, 11.958], [0.202, 1.477, 16.389], [4.862, 0.644, 14.405], [8.234, 5.179, 7.843], [5.208, 9.228, 12.582], [5.866, 0.78, 7.732], [6.608, 5.864, 22.974], [8.275, 5.623, 18.856], [4.859, 6.978, 22.684], [6.56, 6.932, 18.825], [6.606, 4.491, 24.447], [4.911, 4.231, 20.303], [1.36, 3.201, 24.075], [6.751, 7.872, 16.989], [3.109, 4.492, 24.445], [6.643, 0.567, 17.339], [8.359, 8.451, 24.07], [7.825, 9.546, 17.225], [1.361, 9.706, 22.488], [1.242, 0.469, 19.036], [8.269, 4.265, 20.351], [10.141, 2.98, 20.67], [3.107, 5.864, 22.972], [3.108, 9.741, 24.446], [10.109, 0.618, 22.971], [10.108, 4.494, 24.447], [3.109, 2.051, 24.501], [6.609, 7.3, 24.499], [1.387, 9.411, 20.387], [1.36, 4.455, 22.491], [10.125, 6.85, 19.082], [10.115, 5.556, 20.768], [6.595, 5.586, 20.819], [8.553, 8.191, 18.703], [3.08, 0.304, 20.852], [8.357, 4.456, 22.492], [8.359, 3.2, 24.074], [3.087, 8.269, 20.646], [10.109, 2.052, 24.499], [3.108, 7.3, 24.497], [4.859, 1.729, 22.684], [10.109, 7.303, 24.498], [6.682, 0.318, 20.771], [3.007, 3.076, 20.361], [10.226, 6.595, 17.013], [8.357, 9.705, 22.486], [4.938, 5.561, 18.793], [10.125, 8.29, 20.674], [1.154, 6.226, 14.632], [8.689, 0.166, 18.852], [8.358, 6.98, 22.683], [3.086, 5.57, 20.765], [6.652, 8.292, 20.386], [6.551, 1.535, 19.125], [1.363, 8.045, 18.845], [6.615, 3.087, 20.594], [3.214, 1.517, 19.09], [6.608, 0.615, 22.974], [4.746, 0.242, 18.968], [4.73, 8.059, 18.78], [10.108, 9.744, 24.44], [1.36, 8.451, 24.071], [4.858, 9.702, 22.49], [1.36, 1.732, 22.684], [8.417, 9.371, 20.442], [1.345, 4.247, 20.35], [4.86, 4.453, 22.489], [6.609, 2.05, 24.5], [6.609, 9.742, 24.446], [4.859, 8.448, 24.073], [2.766, 1.806, 17.126], [8.358, 1.731, 22.683], [3.108, 0.615, 22.975], [3.112, 6.845, 19.055], [1.358, 6.98, 22.682], [4.813, 9.351, 20.391], [10.108, 5.866, 22.975], [4.86, 3.2, 24.073], [0.861, 2.895, 18.502], [10.36, 3.579, 13.127], [1.308, 5.838, 16.359], [2.896, 6.636, 16.931], [8.779, 7.081, 14.744], [3.584, 5.305, 13.576], [10.047, 1.599, 19.345], [1.738, 5.106, 9.99], [8.96, 10.109, 15.756], [1.407, 3.894, 16.121], [10.054, 0.372, 20.888], [8.506, 2.343, 15.155], [5.907, 2.669, 15.67], [1.358, 5.489, 18.79], [3.759, 0.871, 11.945], [4.054, 9.469, 16.273]]}, "structure_after_r2SCAN": {"cell_angstrom": [10.5, 10.5, 30.0], "elements": "O O Si O O O O O O Si Si Si Si O O Si O Si O O O Si Si O O Si O O Si O O O O Si O Si Si O O Si O O O O O O O O Si O O O Si O O O O Si Si Si Si O Si Si O O O O O Si O O Hf O O Hf O Hf Hf O O O Hf Hf O O Hf O Hf O Hf O O O Hf O Hf O O O O O Hf O O O O O O O O O O O O O O O O Hf O O Hf Hf O O O Hf O O Hf Hf O O O Hf O O Hf Hf O Hf Hf Hf O Rb Nb O Rb Rb Nb Rb O O O O Rb O O Rb", "tags": "1100100101001000111011101110101010011110011010010110010101100001001110102121212121212111222222121111122122221112111121111112112222112222122121221111111111111111", "positions_angstrom": [[6.783, 3.429, 18.397], [4.328, 8.777, 10.037], [0.344, 5.976, 6.426], [9.718, 9.804, 5.614], [2.618, 3.242, 12.511], [4.152, 6.838, 8.113], [7.251, 0.693, 5.499], [10.384, 2.76, 10.579], [0.529, 8.757, 7.733], [7.354, 0.931, 10.983], [0.458, 9.596, 9.105], [3.5, 6.407, 6.686], [-0.201, 3.28, 16.554], [6.832, 5.11, 6.976], [0.654, 3.058, 8.158], [5.507, 4.121, 6.844], [7.006, 10.194, 9.978], [9.362, 8.002, 11.305], [7.684, 6.033, 9.106], [6.113, 8.684, 8.118], [2.321, 1.927, 10.116], [5.79, 3.297, 9.904], [6.956, 6.104, 10.554], [4.323, 5.068, 6.229], [0.388, 7.395, 11.56], [1.512, 8.611, 11.541], [8.945, 8.964, 12.555], [5.189, 3.599, 8.352], [0.796, 2.102, 9.518], [5.562, 2.706, 5.972], [7.004, 2.223, 10.043], [8.28, 10.356, 7.702], [3.278, 3.567, 18.329], [6.818, 10.139, 8.385], [4.544, 0.043, 5.582], [8.452, 1.471, 14.82], [3.212, 2.209, 11.471], [6.343, 0.835, 12.223], [9.647, 8.936, 9.959], [5.759, 1.071, 6.136], [3.595, 9.379, 7.733], [5.573, 6.866, 11.11], [4.546, 2.898, 10.785], [9.48, 6.137, 7.356], [9.791, 0.761, 13.995], [8.721, 3.647, 7.706], [3.735, 7.748, 5.724], [1.712, 9.095, 10.02], [0.486, 8.895, 6.099], [0.807, 9.897, 12.319], [8.196, 6.848, 11.353], [1.92, 6.02, 6.904], [4.563, 8.34, 8.537], [8.884, 0.777, 11.521], [1.916, 9.595, 5.654], [6.464, 4.583, 10.701], [0.292, 7.362, 5.53], [4.52, 8.094, 11.448], [5.044, 0.154, 12.936], [8.717, 0.44, 6.231], [3.476, 9.358, 6.105], [0.119, 4.393, 5.947], [10.071, 3.192, 6.941], [9.731, 10.412, 12.634], [9.642, 1.796, 6.229], [0.574, 0.648, 8.729], [2.937, 7.859, 11.98], [-1.391, 2.246, 16.164], [5.044, 0.175, 14.515], [8.234, 5.179, 7.843], [5.199, 9.043, 12.509], [5.866, 0.78, 7.732], [4.952, 6.609, 22.489], [6.625, 6.407, 18.378], [3.203, 7.722, 22.198], [4.921, 7.738, 18.324], [4.951, 5.236, 23.961], [3.258, 5.039, 19.831], [-0.296, 3.945, 23.589], [5.084, 8.602, 16.463], [1.454, 5.236, 23.96], [5.122, 1.471, 16.859], [6.703, 9.195, 23.585], [6.138, 10.334, 16.581], [-0.294, 10.45, 22.002], [-0.37, 1.27, 18.614], [6.638, 5.03, 19.864], [8.496, 3.752, 20.172], [1.452, 6.609, 22.486], [1.452, 10.486, 23.961], [8.453, 1.362, 22.485], [8.453, 5.238, 23.962], [1.453, 2.795, 24.016], [4.953, 8.045, 24.014], [-0.264, 10.17, 19.902], [-0.296, 5.2, 22.005], [8.442, 7.655, 18.589], [8.46, 6.337, 20.272], [4.94, 6.368, 20.327], [6.845, 8.994, 18.171], [1.458, 1.066, 20.368], [6.701, 5.2, 22.006], [6.703, 3.945, 23.588], [1.438, 9.041, 20.167], [8.453, 2.797, 24.013], [1.452, 8.044, 24.011], [3.203, 2.474, 22.198], [8.453, 8.048, 24.013], [5.067, 1.102, 20.262], [1.364, 3.863, 19.94], [8.574, 7.41, 16.52], [6.701, 10.45, 22.001], [3.286, 6.366, 18.309], [8.452, 9.082, 20.162], [-0.379, 6.859, 14.184], [7.144, 0.906, 18.251], [6.702, 7.724, 22.197], [1.437, 6.352, 20.276], [4.997, 9.086, 19.884], [4.886, 2.363, 18.654], [-0.292, 8.85, 18.362], [4.97, 3.877, 20.113], [1.586, 2.32, 18.674], [4.952, 1.359, 22.488], [3.129, 1.05, 18.486], [3.061, 8.874, 18.291], [8.452, 10.488, 23.954], [-0.296, 9.195, 23.585], [3.202, 10.447, 22.004], [-0.296, 2.476, 22.198], [6.758, 10.178, 19.905], [-0.317, 5.028, 19.867], [3.204, 5.198, 22.003], [4.954, 2.795, 24.014], [4.954, 10.486, 23.96], [3.203, 9.193, 23.587], [1.212, 2.527, 16.659], [6.703, 2.476, 22.197], [1.452, 1.359, 22.489], [1.468, 7.639, 18.594], [-0.298, 7.725, 22.196], [3.168, 10.139, 19.901], [8.452, 6.61, 22.489], [3.204, 3.944, 23.587], [-0.684, 3.694, 18.087], [9.684, 3.943, 12.816], [-0.335, 6.627, 15.939], [1.257, 7.464, 16.454], [7.075, 7.883, 14.276], [2.325, 5.44, 14.125], [8.401, 2.346, 18.836], [2.026, 4.999, 10.076], [7.683, 10.669, 15.379], [-0.118, 4.629, 15.675], [8.346, 1.176, 20.385], [7.711, 2.574, 13.961], [5.149, 3.039, 14.667], [-0.303, 6.286, 18.298], [3.729, 0.783, 12.153], [2.393, 10.233, 15.84]]}, "run_times": ["melt and quench of 2 cells with the learned potential PET-MAD, 64 runs (160 atoms): 2,134 to 6,205 s each on 4 vCPUs (AMD EPYC, Intel Xeon).", "r²SCAN relaxation, 126 runs (160 atoms): 122 to 906 s each on 16 vCPUs (AMD EPYC, Intel Xeon).", "HSE06 single point, 4 runs (160 atoms): 405 to 897 s each on 16 vCPUs (AMD EPYC, Intel Xeon)."]}